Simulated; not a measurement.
{"formula": "Ca3GaSn12", "space_group": "P4/mmm", "property": "orbital make-up of the electronic states", "method": {"name": "r²SCAN, with Löwdin's projections of the states", "program": "our DFT code", "known_error": "In our tests on 61 crystals, our DFT code and VASP agreed within 0.05 eV on a centre and 1 point on a share nine times in ten, but another choice of orbitals often changes a share by 10 to 60% of itself, and typically moves a centre by 0.1 eV, or by 0.3 for an early metal's d and 0.7 for a metal's p."}, "notes": ["Our DFT code projects the states on free atoms' orbitals, made orthogonal by Löwdin's method, and our own script averages over energy, so counts and shares are approximate.", "A shell's centre is the mean energy of the middle 80% of its filled states, over all its element's atoms, and its marks are the means around their 10% and 90% points. Its count includes its share of the bonds, so a formally empty shell has one too.", "Energies are from the Fermi level, and states are counted down to −17 eV. A shell may have gaps between its marks, so its centre is a mean and needn't be a level. Weight in a distant band can pull a mark far out, and the centre too.", "Densities of states are of both spins, and are converged to about 5%, except beside narrow peaks and in dips. Those at the Fermi level are averaged over about 0.1 eV, so beside a steep edge they take in its tail.", "The rest of the states lies in shells that aren't named, such as most elements' outer s, or in no orbital, as between the atoms. Most metals' empty p shells aren't projected on, so their neighbours' counts and shares take in part of that weight.", "The empty d shell of Ca is projected on for the shares, and not for the counts.", "The d shell of Ca is wide enough to take in part of the neighbours' states, so its weight at the Fermi level can be too high.", "These states are calculated without spin–orbit coupling, which would split Sn 5p.", "The remaining notes are on the crystal's structure and ground state.", "r²SCAN puts grey tin, the reference for Sn, about 0.1 eV per atom too far below white tin, the metal (against the real difference in Mehl et al., arXiv:2010.07168). So a metal's formation energy can be about 0.1 eV too high for each Sn atom, as our fit to measured intermetallics also finds, with a wide scatter. That changes its energy above the hull only where elemental Sn is a competing phase."], "values": {"filled_shells": {"Ga 4s": {"electrons_per_atom": 1.7, "centre_eV": -4.56, "lower_mark_eV": -8.7, "upper_mark_eV": -0.9}, "Ga 4p": {"electrons_per_atom": 1.5, "centre_eV": -4.36, "lower_mark_eV": -9.5, "upper_mark_eV": -0.8}, "Sn 5s": {"electrons_per_atom": 1.7, "centre_eV": -6.72, "lower_mark_eV": -9.7, "upper_mark_eV": -2.0}, "Sn 5p": {"electrons_per_atom": 2.6, "centre_eV": -2.92, "lower_mark_eV": -7.7, "upper_mark_eV": -0.6}}, "states_at_the_fermi_level_per_eV_per_atom": 0.38, "mean_states_per_eV_per_atom_in_ranges_from_the_fermi_level": {"−1.5 to 0 eV": 0.49, "−0.3 to 0 eV": 0.44, "0 to 0.3 eV": 0.31, "0 to 1.5 eV": 0.46}, "shares_at_the_fermi_level_percent": {"Sn 5p": 67, "Ca 3d": 13, "Sn 5s": 10, "Ga 4s": 3, "Ga 4p": 2, "the rest": 4}, "states_at_the_fermi_level_per_eV_per_atom_of_its_element": {"Ca 3d": 0.27, "Ga 4s": 0.19, "Ga 4p": 0.14, "Sn 5s": 0.053, "Sn 5p": 0.34}}, "structure": {"cell": {"a": 4.711, "c": 18.992}, "sites": [["Ca", "1a", 0, 0, 0], ["Ca", "2g", 0, 0, 0.2493], ["Ga", "1b", 0, 0, 0.5], ["Sn", "1c", 0.5, 0.5, 0], ["Sn", "1d", 0.5, 0.5, 0.5], ["Sn", "2h", 0.5, 0.5, 0.2534], ["Sn", "4i", 0, 0.5, 0.1253], ["Sn", "4i", 0, 0.5, 0.3794]], "relaxed_in": "r²SCAN", "starting_structure": "a calculated one from the Alexandria database"}, "ground_state": {"method": "r²SCAN", "program": "our DFT code", "energy_above_hull_meV_per_atom": 120, "magnetic_order": "none"}, "notes_on_the_results": {"notes": ["Within 1.5 eV of the Fermi level the density of states, per eV and atom and averaged over about 0.1 eV, is highest (0.56) at −0.40 eV. Within 1.5 eV of the Fermi level it is lowest (0.28) at +0.15 eV."]}, "run_times": {"this_property": ["Our DFT code, r²SCAN single point with density of states, 2 runs (16 atoms, 192 k-points, 784-point k-mesh for the density of states): 23 to 69 s each on 16 vCPUs.", "Of these, the runs added for the analysis of the shells (methods run: r²SCAN) used 6.1 vCPU-minutes.", "Of these, the runs added for the analysis of the Fermi level (methods run: r²SCAN) used 18 vCPU-minutes.", "A calculation may also rest on runs that weren't added for it."]}}